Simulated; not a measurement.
{"formula": "Hf4MnCuP2", "space_group": "Pm", "property": "relaxed structure and formation energy", "method": {"name": "r²SCAN", "program": "dft", "known_error": "On magnetic metals in our tests, it missed measured formation enthalpies by 0.08 eV per atom and volumes by 2% on average. Its competing phases and elements may have used any of our builds. Put on one zero, their energies agreed within 0.13 meV per atom in nine of ten, but about one magnetic run in fifty ended in another state."}, "notes": ["A learned potential took the relaxation's first steps, and DFT finished it. No distortion of lower symmetry was looked for, except any that an order of spins or orbitals brings, so the crystal may be unstable against one.", "The values with spin–orbit coupling rest on a further run, with no atom moved and the spins started along c. All the others leave it out.", "The hull is built from a list of measured and predicted phases of these elements, in the same method. Most of those were relaxed by a learned potential and then loosely by DFT, which in a few left the potential's cell as it was.", "In our tests the cohesive energies of 22 transition metals missed by 0.4 eV per atom on average, and a compound carries its elements' errors in proportion.", "The states at the Fermi level are averaged over about 0.1 eV.", "A label such as Hf1 counts that element's sites, in the structure's order.", "Our list of phases has no other structure of this formula, so none was compared.", "r²SCAN can give a metal moments that are too large, or that the real one lacks, and can choose the wrong order."], "values": {"formation_energy_eV_per_atom": -0.797, "energy_above_hull_meV_per_atom": 61, "cohesive_energy_eV_per_atom": 5.71, "band_gap_eV": 0.0, "states_at_fermi_level_per_eV_per_atom": 0.39, "unenhanced_sommerfeld_coefficient_mJ_per_K2_per_mol_of_atoms": 0.93, "density_g_per_cm3": 11.13, "volume_Å3_per_atom": 16.68, "magnetic_order": "ferromagnetic", "kind_of_order_is_decided_in_this_method": true, "net_moment_μB_per_formula_unit": 2.38, "formation_energy_with_spin_orbit_eV_per_atom": -0.798, "band_gap_with_spin_orbit_eV": 0.0, "states_at_fermi_level_with_spin_orbit_per_eV_per_atom": 0.4, "dimensions_of_bonding": 3, "is_polar": true, "nearest_neighbours_Å": {"Cu–P": 2.32, "Mn–P": 2.35, "Hf–P": 2.67}, "neighbours": {"Hf1": "4 P (2 at 2.67, 1 at 2.73 and 1 at 2.87 Å), 2 Cu at 2.72 Å, 1 Mn at 2.87 Å and 8 Hf at 3.29 to 3.60 Å", "Hf2 and Hf3": "3 P at 2.68 to 2.91 Å, 2 Mn at 2.71 to 2.85 Å, 2 Cu at 2.73 to 2.85 Å and 8 Hf at 3.30 to 3.60 Å", "Hf4": "4 P (3 at 2.69 and 1 at 2.89 Å), 2 Mn at 2.71 Å, 1 Cu at 2.87 Å and 8 Hf at 3.29 to 3.60 Å", "Mn": "2 P at 2.35 Å (100° apart) and 7 Hf at 2.71 to 2.87 Å", "Cu": "2 P at 2.32 Å (102° apart) and 7 Hf at 2.72 to 2.87 Å", "P1": "2 Cu at 2.32 Å (102° apart) and 7 Hf at 2.69 to 2.91 Å", "P2": "2 Mn at 2.35 Å (100° apart) and 7 Hf at 2.67 to 2.91 Å"}, "shortest_distances_of_other_pairs_Å": {"Mn–Mn": 3.6, "Cu–Cu": 3.6}, "lowest_mixture_of_other_formulas": [{"formula": "Hf3P2", "space_group": "Pnma", "share_of_atoms": 0.491, "formation_energy_eV_per_atom": -1.26, "structure_is_from": "the Materials Project"}, {"formula": "HfMn2", "space_group": "P6_3/mmc", "share_of_atoms": 0.188, "formation_energy_eV_per_atom": -0.192, "structure_is_from": "the Materials Project"}, {"formula": "Hf2Cu7", "space_group": "C2/m", "share_of_atoms": 0.161, "formation_energy_eV_per_atom": -0.168, "structure_is_by_analogy": true}, {"formula": "Hf2P", "space_group": "Pnnm", "share_of_atoms": 0.161, "formation_energy_eV_per_atom": -1.096, "structure_is_from": "the Materials Project"}], "energy_above_that_mixture_meV_per_atom": 61}, "structure": {"cell": {"a": 5.237, "b": 3.597, "c": 7.509, "beta": 109.38}, "sites": [["Hf", "1a", 0, 0, 0], ["Hf", "1a", 0.4908, 0, 0.4917], ["Hf", "1b", 0.064, 0.5, 0.6446], ["Hf", "1b", 0.5579, 0.5, 0.1417], ["Mn", "1a", 0.914, 0, 0.3584], ["Cu", "1b", 0.6402, 0.5, 0.7822], ["P", "1a", 0.4183, 0, 0.8595], ["P", "1b", 0.1431, 0.5, 0.2784]], "relaxed_in": "r²SCAN", "before_relaxation": {"source": "a calculated one from the Open Quantum Materials Database", "space_group": "Pm", "cell": {"a": 5.229, "b": 3.576, "c": 7.487, "beta": 109.25}, "sites": [["Hf", "1a", 0, 0, 0], ["Hf", "1a", 0.4959, 0, 0.4866], ["Hf", "1b", 0.0623, 0.5, 0.6342], ["Hf", "1b", 0.568, 0.5, 0.1456], ["Mn", "1a", 0.9133, 0, 0.3599], ["Cu", "1b", 0.6431, 0.5, 0.7801], ["P", "1a", 0.4173, 0, 0.8588], ["P", "1b", 0.145, 0.5, 0.2773]]}}, "notes_on_the_results": {"notes": ["Through their 4 P, Hf1 and Hf4 each share edges with 5 Hf, and corners with 14 Hf (Hf–P–Hf 76 to 152°). Through their 3 P, Hf2 and Hf3 each share edges with 3 Hf, and corners with 12 Hf (Hf–P–Hf 76 to 152°). That count leaves out Mn and Cu.", "The formation energy is relative to hcp Hf, antiferromagnetic δ-Mn (lower in r²SCAN than its usual form), fcc Cu and black P (measured enthalpies usually start from red P or else from white P, which lies higher)."]}, "run_times": {"relaxation_and_ground_state": ["The learned potential PET-OMat, first guess at the structure, which DFT may not use (8 atoms): 9 s on 4 vCPUs (AMD EPYC).", "r²SCAN single point, 10 runs (8 atoms): from 22 s (240 k-points, light settings) to 46 s (270 k-points, spin-polarised, light settings) on 4 vCPUs (AMD EPYC), summing to 6.6 min.", "r²SCAN single point, 19 runs (spin-polarised): from 13 s (8 atoms, 288 k-points, light settings) to 80 s (32 atoms, 72 k-points, light settings) on 16 vCPUs (AMD EPYC), summing to 11 min.", "r²SCAN relaxation, 2 runs (spin-polarised): 43 s (8 atoms, 288 k-points, 7 steps) and 46 s (16 atoms, 140 k-points, 4 steps) on 16 vCPUs (AMD EPYC).", "r²SCAN single point with band energies (8 atoms, 672 k-points, bands at 465 k-points, spin-polarised): 83 s on 16 vCPUs (AMD EPYC).", "r²SCAN single point with density of states (8 atoms, 150 k-points, 1,200-point k-mesh for the density of states, spin-polarised): 39 s on 16 vCPUs (AMD EPYC).", "r²SCAN+SOC single point with density of states (8 atoms, 150 k-points, 1,200-point k-mesh for the density of states): 83 s on 16 vCPUs (AMD EPYC).", "Together these used 4.6 vCPU-hours."]}}